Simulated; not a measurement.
{"formula": "LaN", "space_group": "Fm-3m", "property": "relaxed structure and ground state", "method": {"name": "rVV10", "program": "VASP 6.6.1", "in_general": "The crystal is relaxed with density functional theory in VASP, a plane-wave PAW code, using rVV10, a nonlocal van der Waals functional, with spin. DFT starts from a learned potential's guess (PET-MAD or PET-OMat) where that lies near the starting structure, and from the starting structure too where the guess goes far. A few collinear magnetic orders are tried wherever a moment survives, and the relaxation keeps the starting symmetry unless such an order lowers it. All this is at 0 K, for perfectly ordered crystals, without zero-point energy, spin–orbit coupling or a Hubbard U. VASP gives the energies, forces and stresses, and our own optimiser moves the atoms and the cell, with the stress corrected for the finite cutoff."}, "values": {"volume_Å3_per_atom": 19.07, "density_g_per_cm3": 6.66, "formation_energy_eV_per_atom": -1.422, "band_gap_eV": 0.0, "magnetic_order": "none"}, "structure": {"cell": {"a": 5.344}, "sites": [["La", "4a", 0, 0, 0], ["N", "4b", 0.5, 0.5, 0.5]], "relaxed_in": "rVV10", "starting_structure": "a measured one from the Crystallography Open Database", "before_relaxation": {"space_group": "Fm-3m", "cell": {"a": 5.29}, "sites": [["La", "4a", 0, 0, 0], ["N", "4b", 0.5, 0.5, 0.5]]}}, "measured": ["Measured at an unlisted temperature: a = 5.290 Å (Monatshefte für Chemie 111, 1185, 1980; COD 1537959). The relaxed volume is 3.1% larger."], "notes_on_the_results": {"notes": ["Relaxed LaN: space group Fm-3m, 2 atoms in the primitive cell, 19.07 Å³ per atom, 6.66 g/cm³", "Neighbours: La has 6 N at 2.67 Å and 12 La at 3.78 Å [LaN₆ octahedron]. N has 6 La at 2.67 Å.", "Formation energy: −1.422 eV per atom, from double hcp La (space group P6_3/mmc) and N₂ molecules.", "Magnetism: no moments. No lower state came from starting with parallel spins.", "Band gap (rVV10): none, or under 0.05 eV, as the valence and conduction bands touch or nearly do. They are at most 0.04 eV apart, and the search goes no further. The density of states at the Fermi level, averaged over about 0.1 eV, is 0.03 per eV per atom."]}, "run_times": {"this_calculation": ["VASP, rVV10 single point, 4 runs (2 atoms): from 12 s (1,024 k-points, light settings) to 37 s (5×5×5 k-mesh, spin-polarised, light settings) on 16 vCPUs, summing to 98 s.", "The learned potential PET-OMat, finite-difference Hessian to precondition DFT's relaxation, 3 runs (2 atoms): 7 to 9 s each on 4 vCPUs (Intel Xeon), summing to 24 s.", "VASP, rVV10 relaxation, 3 runs (2 atoms, 3 steps): from 25 s (6×6×6 k-mesh) to 53 s (14×14×14 k-mesh) on 16 vCPUs, summing to 1.9 min.", "VASP, rVV10 single point with band energies (2 atoms, 11×11×11 k-mesh, bands at 439 k-points): 35 s on 16 vCPUs (Intel Xeon).", "Together these used 68 vCPU-minutes."]}}